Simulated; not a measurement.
{"formula": "Sc3TiPt4", "space_group": "I4/mmm", "property": "optical response and colour of a metal", "method": {"name": "r²SCAN", "program": "dft", "known_error": "In our tests on 21 metals, its reflectance near 633 nm missed the measured one by 4 percentage points in the median, but by 19 to 28 in copper, TiN and AuAl₂, and in an earlier test by 38 in VN."}, "notes": ["The spectrum is that of independent particles, without local fields or spin–orbit coupling. The free electrons' damping isn't calculated, but taken as 0.1 eV. The transitions between bands are smeared by 0.1 eV, and their lifetimes, which would smooth peaks and dips, are left out.", "A reflectance is a flat surface's at normal incidence, and the colour is that of its mirror reflection in daylight. They and ε are means over polarisations. The film is free-standing and has that mean ε, and the sunlight is AM1.5G. The sphere is far smaller than the wavelength, and a value for a range is a mean over photon energy. The dip is the lowest clear local minimum from 390 to 750 nm, and its place is only rough.", "The lowest plasmon is taken as the first energy at which ε₁ rises through zero with an ε₂ under 2, or under 5 if that zero is sharp. The strongest peak of energy loss can lie far higher. Over 8 eV ε₁ often grazes zero, so the plasmon can be many eV wide, and another zero could have counted. Its energy hasn't been tested against measurement."], "values": {"unscreened_plasma_energy_of_free_electrons_eV": 5.44, "least_unscreened_plasma_energy_over_polarisations_eV": 5.04, "polarisation_of_plasmon_and_onset": "across c", "lowest_plasmon_eV": 12.27, "interband_onset_eV": null, "reflectance_percent": {"450 nm": 20, "550 nm": 55, "633 nm": 68, "650 nm": 67}, "permittivity_at_633_nm": {"ε1": -9.0, "ε2": 8.4}, "dip_in_reflectance": {"wavelength_nm": 460, "reflectance_percent": 20}, "interband_ε2": {"0.5 eV": 87, "0.75 eV": 29, "1 eV": 22, "1.25 eV": 17, "1.5 eV": 13, "2 eV": 7.3, "3 eV": 4.3, "5 eV": 16}, "plasmonic_quality_−ε1/ε2_at_633_nm": 1.1, "colour_CIELAB": {"L*": 78, "a*": 6, "b*": 42, "C*": 42}, "sunlight_absorbed_by_an_opaque_piece_percent": 36, "daylight_through_a_10_nm_film_percent": 57, "width_of_hyperbolic_range_eV": 0.0, "absorption_of_a_small_sphere_in_water_um2_per_um3": {"400 to 700 nm": 28, "700 to 1350 nm": 5.2}, "mean_interband_ε2_from_800_to_2500_nm": 27}, "structure": {"cell": {"a": 4.614, "c": 12.973}, "sites": [["Sc", "2a", 0, 0, 0], ["Sc", "4e", 0, 0, 0.2514], ["Ti", "2b", 0, 0, 0.5], ["Pt", "8g", 0, 0.5, 0.1186]], "relaxed_in": "r²SCAN", "starting_structure": "a calculated one from the Alexandria database"}, "ground_state": {"method": "r²SCAN", "program": "dft", "energy_above_hull_meV_per_atom": 79, "magnetic_order": "none"}, "notes_on_the_results": {"notes": ["The free electrons' plasma energy is 5.44 eV (5.6 across c and 5.0 along c). The plasmon is given for light polarised across c, where the crystal conducts best. That polarisation's ε₁ first rises through zero at 2.50 eV, but with an ε₂ of 3.9 that is too damped to count as a plasmon. With such a loss a zero counts only if its width is under a fifth of its energy, and this one's width is 0.56 eV. The lowest zero that is sharp, or has little loss, is the plasmon at 12.27 eV. By axis, the lowest plasmons are: none under 8 eV (a zero at 2.50 eV is too damped) across c and 2.49 eV along c.", "Up to 8 eV, the mean ε₂ of the transitions between bands has a local peak of 18 at 4.6 eV. For light polarised across c, the ε₂ of the transitions between bands is already over 1 at 0.3 eV, the lowest energy that is looked at, so no onset is given. A clear window, in which it stays under 1 just above the plasmon, is looked for only where the plasmon lies under 5 eV.", "Between 0.5 and 5 eV, a small sphere of it in water absorbs with its most prominent peak at 2.32 eV, where its cross-section for each volume is 57 μm² per μm³ and ε is −2.7 + 3.9i. The sphere's plasmon needs ε₁ near −3.5 and a small ε₂.", "From 4.80 eV to 4.88 eV, ε₁ is negative for one polarisation and positive for another. But to count as hyperbolic it has to be larger in size than ε₂ in both, and no such range is 0.05 eV wide. Within that stretch it comes nearest at 4.84 eV, where ε is −0.53 + 17i across c and 0.71 + 18i along c."]}, "run_times": {"this_property": ["r²SCAN single point with independent-particle optics (8 atoms, 512 k-points, 144 bands, k·p interpolation between the k-points): 1.9 min on 4 vCPUs (AMD EPYC)."]}}